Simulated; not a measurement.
{"formula": "Pu2TcIn", "space_group": "P4/mmm", "property": "orbital make-up of the electronic states", "method": {"name": "r²SCAN, with Löwdin's projections of the states", "program": "our DFT code", "known_error": "In our tests on 61 crystals, our DFT code and VASP agreed within 0.05 eV on a centre and 1 point on a share nine times in ten, but another choice of orbitals often changes a share by 10 to 60% of itself, and typically moves a centre by 0.1 eV, or by 0.3 for an early metal's d and 0.7 for a metal's p."}, "notes": ["Our DFT code projects the states on free atoms' orbitals, made orthogonal by Löwdin's method, and our own script averages over energy, so counts and shares are approximate.", "A shell's centre is the mean energy of the middle 80% of its filled states, over all its element's atoms, and its marks are the means around their 10% and 90% points. Its count includes its share of the bonds, so a formally empty shell has one too.", "Energies are from the Fermi level, and states are counted down to −12 eV, or −17 for Pu 6d, In 5s and In 5p. A shell may have gaps between its marks, so its centre is a mean and needn't be a level. Weight in a distant band can pull a mark far out, and the centre too.", "In reality the 5f states of Pu are much changed by spin–orbit coupling and by correlation, which are left out, so their figures are only a rough guide.", "Densities of states are of both spins, and are converged to about 5%, except beside narrow peaks and in dips. Those at the Fermi level are averaged over about 0.1 eV, so beside a steep edge they take in its tail.", "The rest of the states lies in shells that aren't named, such as most elements' outer s, or in no orbital, as between the atoms. Most metals' empty p shells aren't projected on, so their neighbours' counts and shares take in part of that weight.", "The d shell of Pu is wide enough to take in part of the neighbours' states, so its weight in the filled states and at the Fermi level can be too high.", "These states are calculated without spin–orbit coupling, which would split In 5p.", "The remaining notes are on the crystal's structure and ground state.", "A partly filled 5f shell has several states in r²SCAN, and a calculation can end in one that is up to 0.1 eV per atom above the lowest, with another gap and another ranking of the magnetic orders. In our tests, r²SCAN's volumes for metals with moments on plutonium ran from 6% too small to 10% too large.", "The ground state's moments on plutonium are the spins alone, without the orbital moments that spin–orbit coupling brings. The real moments on plutonium, and their order, may be quite different, and in many such metals they vanish.", "DFT can miss strong correlation in the 5f bands of plutonium, so the real states at the Fermi level may be quite different.", "r²SCAN can give a metal moments that are too large, or that the real one lacks, and can choose the wrong order."], "structure": {"cell": {"a": 3.196, "c": 8.917}, "sites": [["Pu", "2g", 0, 0, 0.2113], ["Tc", "1c", 0.5, 0.5, 0], ["In", "1d", 0.5, 0.5, 0.5]], "relaxed_in": "r²SCAN", "starting_structure": "a calculated one from the Open Quantum Materials Database"}, "values": {"filled_shells": {"Pu 6d": {"electrons_per_atom": 2.4, "centre_eV": -2.19, "lower_mark_eV": -4.6, "upper_mark_eV": -0.5}, "Pu 5f": {"electrons_per_atom": 5.4, "centre_eV": -0.99, "lower_mark_eV": -1.9, "upper_mark_eV": -0.3}, "Tc 4d": {"electrons_per_atom": 5.9, "centre_eV": -2.16, "lower_mark_eV": -3.3, "upper_mark_eV": -1.0}, "In 5s": {"electrons_per_atom": 1.0, "centre_eV": -5.32, "lower_mark_eV": -7.5, "upper_mark_eV": -1.8}, "In 5p": {"electrons_per_atom": 1.7, "centre_eV": -2.21, "lower_mark_eV": -5.9, "upper_mark_eV": -0.4}}, "states_at_the_fermi_level_per_eV_per_atom": 1.19, "mean_states_per_eV_per_atom_in_ranges_from_the_fermi_level": {"−1.5 to 0 eV": 2.16, "−0.3 to 0 eV": 1.45, "0 to 0.3 eV": 1.23, "0 to 1.5 eV": 1.25}, "shares_at_the_fermi_level_percent": {"Pu 5f": 61, "Pu 6d": 18, "In 5p": 8, "Tc 4d": 7, "In 5s": 1, "the rest": 5}, "states_at_the_fermi_level_per_eV_per_atom_of_its_element": {"Pu 6d": 0.42, "Pu 5f": 1.46, "Tc 4d": 0.32, "In 5s": 0.047, "In 5p": 0.4}}, "ground_state": {"method": "r²SCAN", "program": "our DFT code", "energy_above_hull_meV_per_atom": 77, "magnetic_order": "antiferromagnetic"}, "notes_on_the_results": {"notes": ["Within 1.5 eV of the Fermi level the density of states, per eV and atom and averaged over about 0.1 eV, is highest (3.18) at −0.75 eV. It stays above half of that from −1.73 to −0.18 eV, which reaches beyond those 1.5 eV. Within 1.5 eV of the Fermi level it is lowest (0.70) at the upper end of that range."]}, "run_times": {"this_property": ["Our DFT code, r²SCAN single point with density of states (8 atoms, 363 k-points, 1,764-point k-mesh for the density of states, spin-polarised): 2.8 min on 16 vCPUs (Intel Xeon)."]}}